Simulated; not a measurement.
{"film": "amorphous As₂Se₃", "guest": "In", "method": "Plane-wave PAW DFT in our DFT code, at Γ, in fixed periodic cells with one added atom of the guest. Many starts were proposed by a learned potential, and r²SCAN found every structure here, with a cutoff of 330 eV, coarse grids and a held total spin. Energies are single points at those structures, with a free spin and the program's search for lower electronic states, in r²SCAN, r²SCAN+rVV10 and PBEsol at 570 eV, and in HSE06 and DD-PBE0 at 510 eV. (The cutoffs are smooth, and the program's warnings quote their upper ends, 10% higher.) Another method may prefer another site, spin or path than r²SCAN's. DD-PBE0 is PBE0 with 1/ε∞ of exact exchange, here 0.13. A full shell with a wide gap was tested for a magnetic state only in r²SCAN. There is no spin–orbit coupling, and no thermal or zero-point term. A cell's highest filled and lowest empty Kohn–Sham levels are given where they lie at the guest, shifted for its images, which can put them outside the gap.", "cells": "The film is modelled by 6 periodic cells, with no surface, which were chosen from 10 for a low energy and a wide gap. First a learned NEP potential quenched them from the melt at a median rate of about 0.5 K/ps under 0.3 GPa, and the learned PET-MAD-S 1.6 annealed those. r²SCAN, in an earlier build of our DFT code, then aged each by keeping whichever of over 100 local disturbances lowered it, and r²SCAN+rVV10 relaxed it to zero stress. This record uses 2 of them.", "check_against_measurements": "We found no measured energy of solution or charge level to check these against. The charges missed their comparison: cells with Cu, Ag or Au are stablest at −1 at mid-gap, while tracers of all three drift as about +1 in the real glass. In HSE06, +1 lies under 0.1 eV higher (4% of the gap or less). The guest's Bader charge is nearly the same at both, so the glass holds the two further electrons. Ten ions' bonds in silica, two silicate glasses and As₂Se₃ were a mean of 3.7% from those in X-ray absorption, and mostly too long, which missed our mark of 3%. The measured ions have compensating charges nearby, which these lack, and six are in a glass of another composition.", "known_errors": "Cells scatter by a median 0.14 eV, and in 10 trials another seed's first search moved the stablest energy by a mean of 0.15 eV (each about 6% of a typical one), and at worst by 0.65 eV. In cells four times as large, 9 energies at charge +1 moved by a mean of 0.02 eV (about 1%), 16 at +2 by 0.10 eV (2%), and 10 at higher charges by 0.25 eV (5%), and at worst by 0.53 eV. About a tenth of charged sites have a potential that is centred away from the guest, and can be further off. VASP's r²SCAN, at the same structures, differed from 21 energies of solution by a mean of 0.04 eV (1.5%). A search twice as hard found a site over 0.1 eV lower for 16 of 81 charges, and ended that much higher for 3. Real films have rarer and deeper sites, and other defects, than a few small cells do, and their density may differ.", "film_alone": {"atoms_in_a_cell": {"As": 42, "Se": 63}, "density_g_per_cm3": 4.47, "r²SCAN_permittivity_at_Γ_as_a_median_of_three_cells": {"static": 10.57, "optical": 7.47}, "gap_at_Γ_eV": {"r²SCAN": 1.52, "r²SCAN+rVV10": 1.5, "PBEsol": 1.23, "HSE06": 2.0, "DD-PBE0": 2.0}, "flaws_summed_over_these_cells": {"As with 4 bonds": 1, "Se with 3 bonds": 2, "Se with 1 bonds": 1}}, "definitions": "An energy of solution is that of moving one atom from its own crystal (tetragonal In, relaxed in each semilocal method on a dense mesh), or from the vacuum, to the lowest site found in a cell. Any electrons go to or from the middle of that method's gap. A real contact sets another Fermi level, and each eV higher adds the charge × 1 eV, so a negative energy needn't mean that the metal dissolves. A charge is the whole cell's, and needn't be the guest's oxidation state. Its images are corrected by Kumagai and Oba's scheme. Charges from 0 to +3 were tried. A learned potential relaxed over 100 starts in a cell, in its voids and its bonds, and at each charge r²SCAN relaxed the lowest few and some others. The guest replaces no atom, so a slow reaction with the film could end lower. A charge has values only if r²SCAN leaves no loose electron, hole or spin in the film in at least half of the cells, though the film's own bonds may take up or give a pair of electrons. A level under 0 or over the gap lies in a band. Two of the film's atoms count as bonded up to 0.33 Å over their covalent radii's sum, unless both are Si, Ge, B or P and they share two or more N, O or C neighbours. A bond is listed as broken or made only if their distance also changes by over 0.5 Å, and a metal's contacts with metals, Si or Ge aren't listed.", "stablest_charge_at_mid-gap": {"r²SCAN": "+1", "r²SCAN+rVV10": "+1", "PBEsol": "+1", "HSE06": "+1", "DD-PBE0": "+1"}, "its_mean_energy_of_solution_eV": {"from_its_crystal": {"r²SCAN": -0.82, "r²SCAN+rVV10": -0.95, "PBEsol": -0.78}, "from_the_free_atom": {"r²SCAN": -3.22, "r²SCAN+rVV10": -3.6, "PBEsol": -3.5, "HSE06": -2.99, "DD-PBE0": -2.89}}, "references'_moments_μB": {"the_free_atom": 1.0}, "mean_charge_levels_over_the_valence_edge_eV": {"r²SCAN": {"+3/+1": 0.04}, "r²SCAN+rVV10": {"+3/+1": 0.04}, "PBEsol": {"+3/+1": 0.01}, "HSE06": {"+3/+1": 0.32}, "DD-PBE0": {"+3/+1": 0.34}}, "methods_agree_on": {"the_stablest_charge": true, "the_sign_from_its_crystal": true, "the_sign_from_the_free_atom": true}, "by_charge": {"+1": {"mean_from_its_crystal_eV": {"r²SCAN": -0.82, "r²SCAN+rVV10": -0.95, "PBEsol": -0.78}, "mean_from_the_free_atom_eV": {"r²SCAN": -3.22, "r²SCAN+rVV10": -3.6, "PBEsol": -3.5, "HSE06": -2.99, "DD-PBE0": -2.89}, "r²SCAN_lowest_sites": {"cell 1": {"from_its_crystal_eV": -0.64, "charge_correction_in_that_eV": 0.15, "film's_bonds_changed": {"broken": {"As–Se": 2, "Se–Se": 1}, "made": {"As–Se": 3}}, "neighbours_Å": "Se 2.56, Se 2.58, Se 2.65, Se 2.71", "guest's_Bader_charge_e": 1.1, "cell's_moment_μB": 0, "atoms_within_3.6_Å_of_the_guest_xyz": "Se -0.77 -0.13 2.44; Se 2.40 0.29 -0.91; Se -0.26 -2.20 -1.46; Se -1.14 2.43 -0.38; Se 2.08 -2.02 1.72; Se -3.18 -0.15 -1.45"}, "cell 2": {"from_its_crystal_eV": -1.01, "charge_correction_in_that_eV": 0.12, "film's_bonds_changed": {"broken": {"As–Se": 6}, "made": {"As–Se": 5, "As–As": 1}}, "neighbours_Å": "Se 2.58, Se 2.61, Se 2.61, Se 2.74", "guest's_Bader_charge_e": 1.12, "cell's_moment_μB": 0, "atoms_within_3.6_Å_of_the_guest_xyz": "Se 0.39 -2.38 -0.92; Se -2.07 1.12 1.13; Se 1.87 0.82 -1.62; Se 1.68 0.39 2.13; Se -2.11 0.58 -2.49; As -2.19 -1.63 2.03"}}}, "+3": {"mean_from_its_crystal_eV": {"r²SCAN": 0.61, "r²SCAN+rVV10": 0.47, "PBEsol": 0.43}, "mean_from_the_free_atom_eV": {"r²SCAN": -1.79, "r²SCAN+rVV10": -2.18, "PBEsol": -2.29, "HSE06": -1.63, "DD-PBE0": -1.56}, "r²SCAN_lowest_sites": {"cell 1": {"from_its_crystal_eV": 0.73, "charge_correction_in_that_eV": 1.08, "film's_bonds_changed": {"broken": {"As–Se": 1}, "made": {"As–Se": 1}}, "neighbours_Å": "Se 2.58, Se 2.59, Se 2.71, Se 2.72", "guest's_Bader_charge_e": 1.12, "cell's_moment_μB": 0, "atoms_within_3.6_Å_of_the_guest_xyz": "Se -1.82 -0.73 -1.68; Se 0.00 -0.09 2.59; Se 2.48 -0.79 -0.78; Se -0.18 2.67 -0.51; As 1.45 2.70 1.37"}, "cell 2": {"from_its_crystal_eV": 0.49, "charge_correction_in_that_eV": 0.87, "film's_bonds_changed": {"broken": {"As–Se": 4}, "made": {"As–Se": 5}}, "neighbours_Å": "Se 2.55, Se 2.58, Se 2.63, Se 2.73", "guest's_Bader_charge_e": 1.13, "cell's_moment_μB": 0, "atoms_within_3.6_Å_of_the_guest_xyz": "Se 1.54 0.90 -1.82; Se 0.06 -2.41 -0.91; Se -2.03 1.04 1.31; Se 1.48 0.56 2.23; As -2.26 -1.48 2.17; Se -2.31 0.64 -2.54"}}}}, "charges_with_no_value": {"0": "In r²SCAN much of the spin lies in the film, away from the guest, in most or all of the cells.", "+2": "In r²SCAN much of the spin lies in the film, away from the guest, in most or all of the cells."}, "doubts": ["Some of these results are doubtful; see the notes after them."], "notes_on_the_results": {"doubts": ["At charge +1 in cell 1, the guest binds to or undoes a flaw of the cell's own (As with 4 bonds, Se with 3 bonds), which may hold some of the charge, and may be rarer in a real film.", "At charge +1 in cell 2, the guest binds to or undoes a flaw of the cell's own (Se with 1 bonds, Se with 3 bonds), which may hold some of the charge, and may be rarer in a real film.", "At charge +3 in cell 1, the guest binds to or undoes a flaw of the cell's own (As with 4 bonds), which may hold some of the charge, and may be rarer in a real film.", "At charge +3 in cell 2, the guest binds to or undoes a flaw of the cell's own (Se with 1 bonds, Se with 3 bonds), which may hold some of the charge, and may be rarer in a real film."]}, "run_times": ["the guest's starting places, by geometry alone, 2 runs: 11 to 16 s each on 4 vCPUs (AMD EPYC 9755).", "relaxations with a learned potential, and not DFT, 16 runs (106 atoms): 2 to 16 s each on one shared H100.", "relaxations at each charge, in r²SCAN at the searches' cutoff, in our DFT code, 2 runs (106 atoms): 63 to 86 s each on one H100.", "single points in r²SCAN, then r²SCAN+rVV10, then PBEsol, with the search for lower states, in our DFT code, 6 runs (105 to 106 atoms): 141 to 521 s each on 8 vCPUs (AMD EPYC, AMD EPYC 9755).", "single points in HSE06, then DD-PBE0, with the search for lower states, in our DFT code, 2 runs (105 atoms): 23 to 62 s each on one H200.", "single points in HSE06, then DD-PBE0, with the search for lower states, in our DFT code, 4 runs (106 atoms): 29 to 64 s each on one H100.", "relaxations of the film with the guest taken out, in r²SCAN at the searches' cutoff, in our DFT code, 2 runs (105 atoms): 246 to 286 s each on 4 vCPUs (AMD EPYC 9755).", "single points in r²SCAN, with the search for lower states, in our DFT code (105 atoms): 324 s on 8 vCPUs (AMD EPYC 9755).", "the free atom in r²SCAN, in our DFT code (1 atoms): 252 s on 8 vCPUs (AMD EPYC).", "the free atom in r²SCAN+rVV10, in our DFT code (1 atoms): 210 s on 8 vCPUs (AMD EPYC).", "the free atom in PBEsol, in our DFT code (1 atoms): 164 s on 8 vCPUs (AMD EPYC).", "the free atom in HSE06, in our DFT code (1 atoms): 143 s on 8 vCPUs (AMD EPYC).", "the free atom in DD-PBE0, in our DFT code (1 atoms): 287 s on 8 vCPUs (AMD EPYC 9755).", "the guest's own crystal, relaxed in r²SCAN, in our DFT code (1 atoms): 46 s on 8 vCPUs (AMD EPYC).", "the guest's own crystal, relaxed in r²SCAN+rVV10, in our DFT code (1 atoms): 32 s on 8 vCPUs (AMD EPYC).", "the guest's own crystal, relaxed in PBEsol, in our DFT code (1 atoms): 26 s on 8 vCPUs (AMD EPYC)."]}